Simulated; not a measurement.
{"formula": "SnS", "space_group": "P-1", "property": "electronic permittivity and Born charges", "method": {"name": "HSE06 perturbation theory, with the ions held, on the structure from r²SCAN+rVV10", "program": "dft", "known_error": "In our tests of HSE06 on 19 crystals without moments, the electronic permittivity was typically 2% from the measured one, and at worst 35% too low."}, "notes": ["The indices and the reflectance, at normal incidence, hold well below the gap and above the vibrations, and the polarisability is by Clausius and Mossotti's relation. A single permittivity is a mean over directions, and the single index and the reflectance follow from the mean electronic permittivity. The principal indices are listed lowest first, and the birefringence is their spread.", "Tensors have x along a and y in the plane of a and b, and a Born tensor is that of the atom at its site's listed position, with a row for each direction of the field. An element's sites are numbered in the structure's order.", "The structure's stability wasn't tested in HSE06.", "The values leave out spin–orbit coupling."], "caution": "Some of these results are doubtful; see the notes after them.", "values": {"electronic_permittivity": 11.9, "refractive_index": 3.45, "principal_refractive_indices": [3.292, 3.394, 3.663], "birefringence": 0.371, "reflectance_below_the_gap": 0.303, "electronic_polarisability_Å3_per_formula_unit": 9.28, "electronic_permittivity_tensor": [[13.1, -0.8, 0], [-0.8, 11.6, -0.4], [0, -0.4, 11.1]], "born_charges_e": [{"site": "Sn1", "mean": 3.68, "tensor": [[4.38, -0.35, -0.17], [-0.07, 3.51, 0.39], [-0.29, -0.29, 3.15]]}, {"site": "Sn2", "mean": 3.74, "tensor": [[4.14, 0.07, -0.01], [-0.19, 3.68, -0.53], [-0.02, 0.2, 3.41]]}, {"site": "S1", "mean": -3.61, "tensor": [[-4.16, 0.47, 0.1], [0.44, -3.54, 0.98], [0.24, 0.66, -3.13]]}, {"site": "S2", "mean": -3.82, "tensor": [[-4.37, -0.19, 0.08], [-0.18, -3.65, -0.85], [0.06, -0.57, -3.44]]}]}, "measured": ["Measured on SnS (Pnma): electronic permittivity 19 (single crystal, along b, 300 K, oscillator fit to polarised far-infrared reflectivity).", "Measured on SnS (Pnma): electronic permittivity 14 (single crystal, along c, 300 K, oscillator fit to polarised far-infrared reflectivity).", "Measured on SnS (orthorhombic): refractive index 3.6 (single crystal, infrared, extrapolated to zero wavelength, excluding lattice and free-carrier parts, infrared reflection)."], "structure": {"cell": {"a": 5.819, "b": 5.918, "c": 6.058, "alpha": 77.24, "beta": 77.13, "gamma": 89.79}, "sites": [["Sn", "2i", 0.2207, 0.4695, 0.2477], ["Sn", "2i", 0.2765, 0.0718, 0.7425], ["S", "2i", 0.2009, 0.9203, 0.1925], ["S", "2i", 0.3005, 0.5074, 0.804]], "relaxed_in": "r²SCAN+rVV10", "starting_structure": "a calculated one from the Alexandria database"}, "ground_state": {"method": "r²SCAN+rVV10", "program": "dft", "energy_above_hull_meV_per_atom": 17, "magnetic_order": "none"}, "notes_on_the_results": {"notes": ["Those differ slightly, which adds to the error of any difference between the runs, and can by itself fail a check.", "The field's first k-mesh was too coarse, so HSE06's response is from a finer one.", "Light that passes straight through the layers has indices of 3.359 and 3.660, which differ by 0.301.", "Where the gap without exact exchange is narrow or closed, as it is here, HSE06's electronic permittivity can be far off.", "The remaining notes are on the crystal's structure and ground state.", "The crystal lies 17 meV per atom above another structure of this formula, a measured one (COD 8104281) in space group Pnma.", "At its size, the gap in r²SCAN+rVV10 is typically 20 to 40% too narrow, by our tests, and can be under half the real one."]}, "run_times": {"this_property": ["HSE06 single point (8 atoms, 48 k-points): 13 s on 16 vCPUs (AMD EPYC).", "HSE06 DFPT permittivity and Born charges with their ground state (8 atoms, 48 k-points): 8.9 min on 16 vCPUs (AMD EPYC).", "r²SCAN DFPT permittivity and Born charges with their ground state (8 atoms, 48 k-points): 66 s on 16 vCPUs (Intel Xeon).", "r²SCAN DFPT permittivity and Born charges with their ground state (8 atoms, 120 k-points, 432-point k-mesh for the density and further k-points of its own for the field's response): 2.3 min on 16 vCPUs (Intel Xeon).", "HSE06 DFPT permittivity and Born charges with their ground state (8 atoms, 168 k-points, further k-points of its own for the field's response): 4.9 min on 32 vCPUs (Intel Xeon).", "Together these used 6.0 vCPU-hours."]}}